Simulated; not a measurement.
{"formula": "C6H13Cl2NO2PtS", "space_group": "P-1", "property": "spin–orbit splittings at the band edges", "method": {"name": "r²SCAN with spin–orbit coupling", "program": "dft", "known_error": "In our tests on 11 semiconductors with no atom heavier than tellurium, r²SCAN's split-off energies were typically 5% under the measured ones (in Carrier and Wei, arXiv:cond-mat/0403409), while its gaps are usually too narrow, and its spin splittings have had only one test against measurement (Sakano et al., arXiv:1205.3005)."}, "notes": ["The bands, and so the gap, were made self-consistent with spin–orbit coupling, with no atom moved.", "The crystal has an inversion, which with time reversal keeps every level twofold, so no band's spins are split.", "Coordinates of k are in the reciprocal axes of the conventional cell.", "The remaining notes are on the crystal's structure and ground state.", "In a crystal of molecules, the gap in r²SCAN+rVV10 was typically 35 to 45% narrower than by G₀W₀ in our tests."], "values": {"r²SCAN_gap_without_the_coupling_eV": 3.48, "r²SCAN_gap_with_the_coupling_eV": 3.38, "valence_top_at": "near k = (0.13, 0.38, −0.04)", "conduction_bottom_at": "Γ", "valence_spin_splitting_meV": 0, "valence_spin_splitting_coefficient_α_eV_Å": 0, "conduction_spin_splitting_meV": 0, "conduction_spin_splitting_coefficient_α_eV_Å": 0}, "structure": {"cell": {"a": 7.82, "b": 8.356, "c": 10.13, "alpha": 106.86, "beta": 103.22, "gamma": 109.97}, "sites": [["N", "2i", 0.0882, 0.2435, 0.3705], ["H", "2i", 0.0189, 0.7246, 0.679], ["H", "2i", -0.0218, 0.2389, 0.5372], ["H", "2i", 0.1908, 0.5541, 0.3094], ["H", "2i", 0.2087, 0.2383, 0.575], ["H", "2i", 0.216, 0.5625, 0.7194], ["H", "2i", 0.203, 0.0769, 0.0982], ["H", "2i", 0.3151, 0.2998, 0.094], ["H", "2i", 0.3542, 0.7688, 0.5995], ["H", "2i", 0.4413, 0.611, 0.3943], ["H", "2i", 0.391, 0.7825, 0.0624], ["H", "2i", 0.461, 0.1797, 0.1355], ["H", "2i", 0.4644, 0.139, 0.7455], ["H", "2i", 0.4725, 0.3379, 0.8822], ["Pt", "2i", -0.0001, 0.0355, 0.7456], ["C", "2i", 0.1217, 0.3016, 0.53], ["C", "2i", 0.2146, 0.508, 0.608], ["C", "2i", 0.2898, 0.6186, 0.5443], ["C", "2i", 0.2949, 0.5403, 0.394], ["C", "2i", 0.3195, 0.1663, 0.0738], ["C", "2i", 0.4774, 0.2041, 0.8599], ["O", "2i", 0.2621, 0.3492, 0.351], ["O", "2i", 0.2777, 0.8732, 0.8555], ["S", "2i", 0.2718, 0.0549, 0.8832], ["Cl", "2i", 0.0918, 0.3471, 0.8777], ["Cl", "2i", 0.2902, 0.9899, 0.4049]], "relaxed_in": "r²SCAN+rVV10", "starting_structure": "a measured one from the Crystallography Open Database"}, "ground_state": {"method": "r²SCAN+rVV10", "program": "dft", "energy_above_hull_meV_per_atom": 299, "magnetic_order": "none"}, "notes_on_the_results": {"notes": ["Without the coupling, neither edge is a threefold level that lies clear of the other bands, so no split-off energy is given.", "The remaining notes are on the crystal's structure and ground state.", "Its volume ends 7% smaller than in the measured structure from which it began. The calculation leaves out thermal and zero-point expansion."]}, "run_times": {"this_property": ["r²SCAN single point, 2 runs (52 atoms): 15 s (18 k-points) and 30 s (80 k-points) on 16 vCPUs (Intel Xeon).", "r²SCAN single point with band energies, 3 runs (52 atoms, 18 k-points): from 12 s (bands at 15 k-points) to 42 s (bands at 93 k-points) on 16 vCPUs (Intel Xeon), summing to 72 s.", "r²SCAN+SOC single point with band energies (52 atoms, 18 k-points, with a search for the band edges over many further k-points): 38 s on 16 vCPUs (Intel Xeon).", "Together these used 41 vCPU-minutes."]}}